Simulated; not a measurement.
{"formula": "Ba(OH)I", "space_group": "Pnma", "property": "Seebeck coefficient against doping and temperature", "of": {"carriers": "holes"}, "method": {"name": "Boltzmann equation at a constant relaxation time, on r²SCAN's bands with spin–orbit coupling and without rVV10", "program": "The DFT code and BoltzTraP2 26.3.1", "known_error": "In our only tests with gaps over 1 eV in r²SCAN, on three oxides and TiCoSb, whose gaps reach 2.2 eV, it fell short of all 14 measured coefficients, typically by a third. Our checks add no k-points between the lines that a note describes, so a value can occasionally be off by several times what they show, above all where many bands cross near an edge, as in a supercell."}, "notes": ["Each mass is that of one parabolic band with as many holes and the same conductivity or Seebeck coefficient.", "The values without an axis are for grains of all orientations side by side.", "While one sign of carrier conducts, the coefficient depends on how the relaxation time changes with energy, and not on its length. The second set of values has scattering in proportion to the density of states, which in doped crystals missed measurements by more, nearly always falling short, and sometimes had the wrong sign.", "Doping only moves the Fermi level in the static crystal's bands, which is crude at 10²¹ per cm³. Phonon drag and polarons are left out, and whether the crystal can be so doped or so heated isn't calculated.", "The remaining notes are on the crystal's structure and ground state.", "The gap in r²SCAN+rVV10 is typically 20 to 30% too narrow, by our tests.", "With spin–orbit coupling a gap in r²SCAN+rVV10 is usually too narrow, so it needn't be nearer the real one than the gap without."], "structure": {"cell": {"a": 7.981, "b": 4.481, "c": 11.002}, "sites": [["Ba", "4c", 0.1884, 0.25, 0.0813], ["O", "4c", 0.3676, 0.25, 0.4646], ["H", "4c", 0.285, 0.25, 0.4005], ["I", "4c", 0.4695, 0.25, 0.8195]], "relaxed_in": "r²SCAN+rVV10", "starting_structure": "a calculated one from the Materials Project"}, "values": {"net_doping_per_cm3": [1e+18, 1e+19, 1e+20, 1e+21], "seebeck_coefficient_microvolt_per_K": {"300 K": [539, 344, 179, 93], "600 K": [692, 495, 306, 150], "900 K": [761, 563, 367, 185]}, "seebeck_coefficient_with_scattering_by_density_of_states_microvolt_per_K": {"300 K": [449, 254, 83, 23], "600 K": [574, 376, 188, 63], "900 K": [655, 457, 263, 105]}, "seebeck_coefficient_by_axis_microvolt_per_K": {"a": {"300 K": [537, 343, 178, 95], "600 K": [698, 501, 313, 161], "900 K": [770, 572, 376, 193]}, "b": {"300 K": [531, 336, 171, 99], "600 K": [690, 492, 304, 152], "900 K": [764, 565, 370, 190]}, "c": {"300 K": [560, 365, 195, null], "600 K": [687, 489, 297, null], "900 K": [739, 541, 344, 155]}}, "conductivity_over_relaxation_time_1e18_per_ohm_m_s": {"300 K": [0.018, 0.18, 1.5, 11], "600 K": [0.012, 0.12, 1.2, 9.9], "900 K": [0.0099, 0.099, 0.97, 8.7]}, "conductivity_over_relaxation_time_by_axis_1e18_per_ohm_m_s": {"a": {"300 K": [0.021, 0.2, 1.7, 12], "600 K": [0.014, 0.14, 1.4, 12], "900 K": [0.012, 0.12, 1.2, 11]}, "b": {"300 K": [0.023, 0.23, 1.9, 13], "600 K": [0.015, 0.15, 1.4, 12], "900 K": [0.012, 0.12, 1.2, 11]}, "c": {"300 K": [0.011, 0.1, 0.98, null], "600 K": [0.0079, 0.079, 0.76, null], "900 K": [0.0059, 0.058, 0.57, 4.8]}}, "fermi_level_below_the_valence_band_top_eV": {"300 K": [-0.09, -0.03, 0.04, 0.15], "600 K": [-0.27, -0.15, -0.03, 0.13], "900 K": [-0.48, -0.3, -0.12, 0.08]}, "conductivity_mass_in_electron_masses": {"300 K": [1.6, 1.6, 1.8, 2.6], "600 K": [2.3, 2.3, 2.4, 2.8], "900 K": [2.8, 2.8, 2.9, 3.3]}, "seebeck_mass_in_electron_masses": {"300 K": [1.4, 1.4, 1.7, 3.3], "600 K": [2.3, 2.4, 2.5, 3.1], "900 K": [2.6, 2.7, 2.7, 2.8]}, "highest_power_factor_over_relaxation_time_1e10_W_per_m_K2_s": {"300 K": 9.4, "600 K": 22, "900 K": 30}, "doping_at_that_power_factor_per_cm3": {"300 K": 1e+21, "600 K": 1e+21, "900 K": 1e+21}, "seebeck_coefficient_at_that_power_factor_microvolt_per_K": {"300 K": 93, "600 K": 150, "900 K": 185}, "with_a_coefficient_of_at_least_100_microvolt_per_K": {"highest_power_factor_over_relaxation_time_1e10_W_per_m_K2_s": {"300 K": 9.0}, "doping_at_that_power_factor_per_cm3": {"300 K": 8e+20}, "seebeck_coefficient_at_that_power_factor_microvolt_per_K": {"300 K": 100}}, "gap_of_these_bands_eV": 4.49}, "ground_state": {"method": "r²SCAN+rVV10", "program": "dft", "energy_above_hull_meV_per_atom": 0, "magnetic_order": "none"}, "notes_on_the_results": {"notes": ["The bands have a gap of 4.49 eV, against a gap of 4.78 eV without spin–orbit coupling.", "Within 0.3 eV of their top, the valence bands have maxima at Γ (one valley), at Γ (one valley, 0.15 eV lower), at the zone-boundary point k = (0.5, 0, 0) (one valley, 0.17 eV lower) and at a point near k = (0, 0, 0.22) (2 valleys, 0.25 eV lower). Here k is in the reciprocal axes of the conventional cell. Valleys with a barrier of under 15 meV between them count as one. Where two bands cross, the interpolation can make the crossing look like a valley.", "The sums count the calculated bands' states within 1.2 eV of the band edges, with BoltzTraP2's limit on the Fermi function's argument (fd._FD_XMAX) set to 60. For the second set, our script finds the mean squared velocity at each energy in bins of 0.005 meV, on up to eight randomly shifted k-meshes.", "BoltzTraP2 interpolated the bands from 289 k-points that symmetry leaves distinct, and misses further points near the edges by about 1 meV. The crystal's lattice planes lie up to 11.0 Å apart, so each k-point near a band edge was put on a line of 12 across the zone, at right angles to those planes. As a check, the sums were repeated with lines of half as many, and with a Fourier series that is smoother from one line to the next, each time with other random shifts. That changes the given tables of Seebeck coefficients and conductivities by 5% or less, with a coefficient's size taken as at least 86 μV/K and at most 500. Any that it changes by over 5%, or doesn't give, is null, as is an axis's coefficient wherever its conductivity is. So is any mass or power factor that rests on one, or itself changes by over 10%, or whose best doping isn't settled.", "The highest power factor is sought among the dopings of 10¹⁷ to 10²¹ per cm³ that give the coefficient the carriers' own sign, and leave the Fermi level within 0.5 eV of the gap. At 300, 600 and 900 K it is still rising at one of those limits. At 300 K its coefficient is under 100 μV/K in size, so the carriers' own conduction of heat would leave a poor thermoelectric."]}, "run_times": {"this_property": ["r²SCAN single point, 2 runs (16 atoms): 10 s (30 k-points) and 23 s (108 k-points) on 4 vCPUs (AMD EPYC).", "r²SCAN single point with band energies (16 atoms, 30 k-points, bands at 66 k-points): 23 s on 16 vCPUs (Intel Xeon).", "r²SCAN single point with band energies, 2 runs (16 atoms, 30 k-points): 13 s (bands at 6 k-points) and 14 s (bands at 9 k-points) on 4 vCPUs (AMD EPYC).", "r²SCAN+SOC single point with band energies, 3 runs (16 atoms, 30 k-points): from 15 s (bands at 28 k-points) to 43 s (bands at 84 k-points) on 16 vCPUs (AMD EPYC), summing to 83 s.", "r²SCAN+SOC single point with band energies (16 atoms, 30 k-points, bands at 161 k-points): 3.5 min on 16 vCPUs (Intel Xeon).", "BoltzTraP2, band interpolation and Boltzmann transport, 3 runs (16 atoms, 16 bands): from 14 s to 15 s (both of those: 289 irreducible k-points) on 4 vCPUs (Intel Xeon), summing to 44 s.", "BoltzTraP2, band interpolation and search for valleys (16 atoms, 16 bands, 134 irreducible k-points): 2 s on 4 vCPUs (AMD EPYC).", "Together these used 91 vCPU-minutes."]}}